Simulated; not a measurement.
{"formula": "Sc4Se3S2", "space_group": "C2/m", "property": "surface energy and work function", "of": {"face": "(1 0 1)", "termination": "Sc4Se3S2, with Sc4Se3S2 at 2.63 Å beneath it as cut"}, "method": {"name": "r²SCAN on a slab", "program": "dft", "known_error": "In our r²SCAN tests, work functions were 0.2 eV too low on average and up to 0.7 (37 faces of 16 crystals), and five elements' mean surface energies within 21% of measurement; compounds' are untested."}, "notes": ["The surface stress is rough: in our test on one face of a metal, it went from 0.8 to 1.9 N/m with the mesh and the thickness.", "The cut breaks 5.4 Sc–S (2.51 to 2.54 Å) and 5.4 Sc–Se (2.76 to 2.77 Å) bonds per nm², for the two new faces together.", "The slab is bare and stoichiometric. A learned potential (PET-OMat) chose its cut and starting positions, from which r²SCAN relaxed it. A reconstruction may have been missed, and no other thickness was tried."], "values": {"surface_energy_J_per_m2": 0.53, "work_function_eV": 3.61, "tensile_surface_stress_averaged_over_directions_N_per_m": 0.9, "outer_atoms_move_out_from_slab_middle_A": {"Sc": {"least": -0.37, "greatest": -0.09}, "Se": {"least": 0.14, "greatest": 0.42}, "S": 0.05}}, "structure": {"cell": {"a": 12.704, "b": 3.807, "c": 9.387, "beta": 121.43}, "sites": [["Sc", "4i", 0.2068, 0, 0.3174], ["Sc", "4i", 0.4061, 0, 0.1097], ["Se", "2a", 0, 0, 0], ["Se", "4i", 0.196, 0, 0.7941], ["S", "4i", 0.3929, 0, 0.6085]], "relaxed_in": "r²SCAN", "starting_structure": "a calculated one from the Alexandria database", "slab": {"atoms": 36, "thickness_A": 10.5, "surface_cell": {"a": 3.81, "b": 19.34, "gamma": 90.0}}}, "ground_state": {"method": "r²SCAN", "program": "dft", "energy_above_hull_meV_per_atom": 37, "magnetic_order": "none"}, "run_times": {"this_property": ["The learned potential PET-OMat, first guess at the structure, which DFT may not use (9 atoms): 10 s on 4 vCPUs (AMD EPYC).", "The learned potential PET-OMat, screening and relaxations of candidate slabs, 4 runs (at most 112 atoms): from 35 s (1 face) to 4.6 min (18 faces) on 16 vCPUs (AMD EPYC), summing to 6.6 min.", "r²SCAN relaxation in a fixed cell, 3 runs (cell with vacuum): from 30 s (18 atoms, 60 k-points, 4 steps) to 56 s (36 atoms, 25 k-points, 5 steps) on 16 vCPUs (AMD EPYC), summing to 2.3 min.", "r²SCAN single point, 6 runs: from 30 s (18 atoms, 135 k-points, cell with vacuum) to 63 s (36 atoms, 49 k-points, cell with vacuum) on 16 vCPUs (AMD EPYC), summing to 4.3 min.", "Together these used 3.5 vCPU-hours.", "These runs were for 3 cuts of its faces together."]}}